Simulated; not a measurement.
{"formula": "RbPrSe2", "space_group": "R-3m", "property": "lattice thermal conductivity", "of": {"temperature_K": 600}, "method": {"name": "the phonons' Boltzmann equation with three-phonon, four-phonon and isotope scattering, and wave-like tunnelling between branches, on forces from r²SCAN+rVV10", "program": "Our DFT code, phono3py 4.13 and FourPhonon 1.3, with our own scripts for the force constants", "known_error": "In our tests near 300 K, some in PBEsol, crystals that were too anharmonic for this method or had imaginary modes came out at 0.3 to 4 times the measured value."}, "notes": ["The 4f levels of Pr, which scatter phonons and hold heat in a real crystal, are left out.", "Wavevectors q are in the reciprocal axes of the conventional cell.", "Our tests of these vibrations against measurement had no crystal with a partly filled 4f shell in the core.", "The remaining notes are on the crystal's structure and ground state.", "Pr is calculated as trivalent, with its 4f electrons held in the core, so their moment and levels are left out. Its PAW file is pslibrary's, regenerated with an added f projector that was set by agreement with VASP.", "The gap in r²SCAN+rVV10 is usually too narrow, but the 4f levels that are left out, above all Pr's and Tb's, can really lie inside a wide gap, and make the real one narrower still."], "caution": "Some of these results are doubtful; see the notes after them.", "structure": {"cell": {"a": 4.37, "c": 23.75}, "sites": [["Rb", "3a", 0, 0, 0], ["Pr", "3b", 0, 0, 0.5], ["Se", "6c", 0, 0, 0.2351]], "relaxed_in": "r²SCAN+rVV10", "starting_structure": "a measured one from the Crystallography Open Database"}, "values": {"conductivity_W_per_m_K": null}, "ground_state": {"method": "r²SCAN+rVV10", "program": "our DFT code", "energy_above_hull_meV_per_atom": 0, "magnetic_order_without_4f_moments": "none"}, "notes_on_the_results": {"notes": ["The conductivity isn't settled, since in displacements as large as thermal motion's at 600 K the cubic forces are 31.1% of the harmonic ones, and we trust force constants of the lattice at rest only up to 30%. Its phonons' widths are on average 3.1% of their frequencies. The fitted force constants give no imaginary phonon.", "The solution itself came to 1.49 W/(m K), as a mean over directions. That and the figures below may be far off, and count as no values. In our tests, crystals that were too anharmonic mostly came out at 0.4 to 0.9 times their measured conductivities, but CuI at 4 times. The force constants were fitted to the forces in 108 randomly displaced supercells, with Born charges found by perturbation theory in our DFT code with r²SCAN.", "By direction, the solution came to 1.74 W/(m K) in the plane of a and b, and 0.99 along c.", "The heat capacity is 1.26 MJ/(m³ K). In displacements as large as classical thermal motion's, the cubic forces are 31% of the harmonic ones. The strongest bonds set that figure, which says little of a loosely held atom. Over all the modes, most of which carry little heat, the phonons' widths are on average 3.1% of their frequencies, and would be 2.0% without four-phonon scattering. Four-phonon collisions make 17% of the scattering of those that carry the heat.", "Half of the heat is carried by phonons below 52 cm⁻¹, and nine tenths below 104, in a spectrum that reaches 197. Half is carried by free paths of over 8.0 nm, in modes that hold 5.0% of the heat capacity. Half is carried by phonons that are faster than 1.8 km/s, and half by those that live longer than 4.5 ps. These medians follow whichever modes still carry the heat, so more scattering can raise them.", "By frequency, in steps of 20 cm⁻¹ from zero, the shares of the heat are 15, 18, 29, 18, 8, 3, 2 and 4%, with 3% above 160. By branch, counted from the lowest at each wavevector, the first 6 carry 30, 27, 21, 3, 8 and 3%, and the other 6 together 9%.", "These are the 8 modes with the largest shares of the heat on this mesh of 3,969 wavevectors, each with its number of equivalent wavevectors, its frequency, speed and lifetime, and their joint share: branch 3 at q = (1/21, 0, 0), ×6, 16 cm⁻¹, 4.0 km/s, 22 ps, 2.1%; branch 1 at q = (0, 1/21, 1/3), ×6, 13 cm⁻¹, 2.2 km/s, 74 ps, 2.0%; branch 2 at q = (1/21, 0, 1/3), ×6, 13 cm⁻¹, 2.2 km/s, 62 ps, 1.7%; branch 2 at q = (1/21, 0, 0), ×6, 10 cm⁻¹, 2.4 km/s, 45 ps, 1.6%; branch 3 at q = (0, 0, 1/3), ×2, 16 cm⁻¹, 3.5 km/s, 44 ps, 1.3%; branch 1 at q = (1/21, 0, 1/3), ×6, 12 cm⁻¹, 1.8 km/s, 56 ps, 1.1%; branch 2 at q = (2/21, 0, 1/3), ×6, 18 cm⁻¹, 1.9 km/s, 60 ps, 0.9%; branch 1 at q = (1/21, 0, 0), ×6, 9 cm⁻¹, 2.2 km/s, 29 ps, 0.8%. The modes nearest Γ also stand for the longer waves that the mesh misses, so their shares, and those of the lowest frequencies, depend on the mesh. The four-phonon rates are sampled at random, so the lifetime and share of a mode that is scattered mostly that way can be far off.", "It would be 26% higher without four-phonon scattering, 1% higher with one isotope of each element, and 3% lower by relaxation times, which treat every collision as resisting the flow. Tunnelling between modes gives 6% of it, or 0.10 W/(m K), which is left out of the shares of the heat above. Our own correction for the longest sound waves, which phono3py's mesh samples poorly, gives 5% of the conductivity. In grains of 100 nm, whose walls scatter every phonon, it is 1.28 W/(m K), or 86% as much. That includes 0.10 W/(m K) of tunnelling, which was calculated again with the walls' scattering added to the modes' widths. Of the heat in those grains, tunnelling aside, half is carried below 56 cm⁻¹ and nine tenths below 113, and the lowest three branches carry 74%. With tunnelling, the conductivity within such a grain is 1.53 W/(m K) along a, 1.53 along b and 0.80 along c. Tunnelling isn't calculated again for the mean values without four-phonon scattering and with one isotope of each element, but is held at 0.10 W/(m K).", "By the fitted force constants, the lowest optical mode at Γ is 72 cm⁻¹, moving the atoms mostly perpendicular to c, with 74% of its kinetic energy on Rb and 23% on Pr; and the lowest mode of the waves that double the cell, at q = (0, 0, 3/2), is 35 cm⁻¹, moving the atoms mostly perpendicular to c, with 56% of its kinetic energy on Pr and 44% on Se. Under 40 cm⁻¹ the fit can be off by tens of cm⁻¹, and can hide a weak instability. A mode can be low because its atoms are heavy, so these shares needn't show which atom is held most loosely.", "A separate calculation of its harmonic spectrum, by frozen waves, found no imaginary mode at its own wavevectors."]}, "run_times": {"this_property": ["Drawing of randomly displaced supercells: 1 s on 4 vCPUs (AMD EPYC).", "Our DFT code, r²SCAN+rVV10 single point, 58 runs: from 8 s (20 atoms, 16 k-points) to 23 s (32 atoms, 18 k-points) on 16 vCPUs (AMD EPYC), summing to 12 min.", "Our DFT code, r²SCAN+rVV10 single point, 54 runs: from 11 s (16 atoms, 2×2×2 k-mesh) to 25 s (24 atoms, 9 k-points) on 4 vCPUs (AMD EPYC), summing to 17 min.", "Our DFT code, r²SCAN DFPT permittivity and Born charges with their ground state (4 atoms, 108 k-points, 256-point k-mesh for the field's response in a reduced basis, 400-point k-mesh for the sum of the electric susceptibility): 1.8 min on 4 vCPUs (AMD EPYC).", "phono3py and FourPhonon, phonon Boltzmann transport with three-phonon scattering and randomly sampled four-phonon processes, after a fit of force constants to given forces (4 atoms, 3,969 three-phonon q-points): 3.2 min on 16 vCPUs (AMD EPYC).", "Together these used 5.3 vCPU-hours."]}}